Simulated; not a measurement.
{"formula": "CaIn2As2O7", "space_group": "R32", "property": "electric field gradients and quadrupole couplings", "method": {"name": "r²SCAN", "program": "dft", "known_error": "In our tests on 74 crystals, 83 quadrupole couplings of various elements lay typically 10% from the measured ones, and within 25% four times in five, though small ones can be far off."}, "notes": ["The gradients are for atoms at rest. Vzz is the tensor's principal value of largest size. A coupling is the size of eQVzz/h, for the isotope's tabulated quadrupole moment Q (Stone, IAEA, INDC(NDS)-0833, 2021). A site's number counts its element's sites in the structure's order.", "Spin–orbit coupling is left out, which can move the gradients at and beside In. In our tests it moved some heavy elements' by next to nothing, and Bi's in Bi₂Se₃ by over half.", "The remaining notes are on the crystal's structure and ground state.", "The gap in r²SCAN is typically 20 to 30% too narrow, by our tests."], "caution": "Some of these results are doubtful; see the notes after them.", "values": {"sites": {"Ca": {"Vzz_1e21_V_per_m2": -1.69, "asymmetry": 0.0, "isotope": "43Ca", "quadrupole_coupling_size_MHz": 1.66, "highest_NQR_line_MHz": 0.356}, "In": {"Vzz_1e21_V_per_m2": -7.4, "asymmetry": 0.0, "isotope": "115In", "quadrupole_coupling_size_MHz": 138, "highest_NQR_line_MHz": 23.0}, "As": {"Vzz_1e21_V_per_m2": -24.7, "asymmetry": 0.0, "Vzz_axis": "along c", "isotope": "75As", "quadrupole_coupling_size_MHz": 186, "highest_NQR_line_MHz": 92.9}, "O1": {"Vzz_1e21_V_per_m2": 12.6, "asymmetry": 0.0, "isotope": "17O", "quadrupole_coupling_size_MHz": 7.8, "highest_NQR_line_MHz": 2.34}, "O2": {"Vzz_1e21_V_per_m2": -9.0, "asymmetry": 0.83, "isotope": "17O", "quadrupole_coupling_size_MHz": 5.57, "highest_NQR_line_MHz": 1.52}}}, "structure": {"cell": {"a": 5.402, "c": 24.955}, "sites": [["Ca", "3a", 0, 0, 0], ["In", "6c", 0, 0, 0.4215], ["As", "6c", 0, 0, 0.2394], ["O", "3b", 0, 0, 0.5], ["O", "18f", -0.0022, 0.2864, 0.2748]], "relaxed_in": "r²SCAN", "starting_structure": "a guess, made by putting other elements into a known structure and scaling its cell"}, "ground_state": {"method": "r²SCAN", "program": "dft", "energy_above_hull_meV_per_atom": 154, "magnetic_order": "none"}, "notes_on_the_results": {"notes": ["By Löwdin's projections, As's p orbital along the axis of Vzz holds 0.98 electrons, and the two across it 0.59 each on average. These counts move charge from anions to cations, so they compare only between sites with like neighbours, and to about 0.03 electron. In our tests such counts followed large changes of a gradient, but not always those of about 10%.", "Where the asymmetry is near 1, Vzz's sign and axis say little."]}, "run_times": {"this_property": ["r²SCAN single point with electric field gradients (12 atoms, 196 k-points): 22 s on 4 vCPUs (AMD EPYC).", "r²SCAN single point (12 atoms, 196 k-points): 22 s on 4 vCPUs (AMD EPYC).", "Together these used 2.9 vCPU-minutes."]}}